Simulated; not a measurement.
{"formula": "Fe3Al", "space_group": "Immm", "property": "plasma frequency and Fermi velocity", "method": {"name": "r²SCAN", "program": "The DFT code and BoltzTraP2 26.3.1", "known_error": "In our tests on 28 metals, its plasma frequencies missed the measured ones by 13% in the median and were mostly too high, most of all in the magnets Fe and FeSn, at 1.7 and 2.6 times the measured."}, "notes": ["BoltzTraP2 interpolated the bands from 638 irreducible k-points. The sums over the Fermi surface are at 300 K, without spin–orbit coupling. The plasma frequency is Drude's, unscreened. All electrons are taken to have one mean free path λ, which isn't calculated. Correlations that make electrons heavier are left out.", "These are the figures of the magnetic order that is given, and can change much with that order.", "The remaining notes are on the crystal's structure and ground state.", "r²SCAN puts the magnetic metals Cr, Fe and Co too low in energy beside many of their compounds, so one that has been made can seem unstable, most of all where that element is among its competing phases.", "r²SCAN can give a metal moments that are too large, or that the real one lacks, and can choose the wrong order."], "caution": "The crystal's structure or ground state is in some doubt; see the notes after the results.", "values": {"plasma_frequency_eV": 5.83, "rms_fermi_velocity_1e5_m_per_s": 6.13, "resistivity_times_mean_free_path_1e-16_ohm_m2": 10.4, "lowest_plasma_frequency_eV": 5.58, "highest_plasma_frequency_eV": 6.1, "resistivity_times_mean_free_path_along_best_axis_1e-16_ohm_m2": 9.27, "resistivity_times_mean_free_path_along_worst_axis_1e-16_ohm_m2": 11.7, "spin_polarisation_of_current_percent": 68}, "structure": {"cell": {"a": 3.018, "b": 4.052, "c": 7.977}, "sites": [["Fe", "2a", 0, 0, 0], ["Fe", "4j", 0.5, 0, 0.2405], ["Al", "2c", 0.5, 0.5, 0]], "relaxed_in": "r²SCAN", "starting_structure": "a calculated one from the Alexandria database"}, "ground_state": {"method": "r²SCAN", "program": "dft", "energy_above_hull_meV_per_atom": 19, "magnetic_order": "ferromagnetic"}, "notes_on_the_results": {"notes": ["The plasma frequency is 6.10 eV along c, 5.79 along a and 5.58 along b, with a root mean square of 5.83.", "The resistivity times λ is 9.27 × 10⁻¹⁶ Ω m² along a, 10.5 along c and 11.7 along b, with a harmonic mean of 10.4.", "The mean plasma frequency is 5.34 eV for the majority spin and 2.33 eV for the minority spin, which add in squares. In these sums the two spins have 0.16 and 0.26 states per eV and atom, with root-mean-square velocities of 9.06 and 3.12 × 10⁵ m/s. With one relaxation time, the current's spin polarisation is 68%, in favour of the majority spin.", "The remaining notes are on the crystal's structure and ground state.", "The crystal lies 19 meV per atom above another structure of this formula, one from our own calculations in space group R-3m."]}, "run_times": {"this_property": ["r²SCAN single point with band energies, 3 runs (4 atoms, 4,320 k-points, spin-polarised): from 14 s (bands at 638 k-points) to 17 s (bands at 320 k-points) on 16 vCPUs (AMD EPYC), summing to 46 s.", "BoltzTraP2, band interpolation and Boltzmann transport, 2 runs (4 atoms, 7 bands): 16 s (249 irreducible k-points) and 16 s (638 irreducible k-points) on 4 vCPUs (AMD EPYC).", "Together these used 14 vCPU-minutes."]}}